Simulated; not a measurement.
{"formula": "Sr3Ge2B6O16", "space_group": "P-1", "property": "Seebeck coefficient against doping and temperature", "of": {"carriers": "holes"}, "method": {"name": "Boltzmann equation at a constant relaxation time, on r²SCAN's bands with spin–orbit coupling", "program": "The DFT code and BoltzTraP2 26.3.1", "known_error": "In our only tests with gaps over 1 eV in r²SCAN, on three oxides and TiCoSb, whose gaps reach 2.2 eV, it fell short of all 14 measured coefficients, typically by a third. Our checks add no k-points between the lines that a note describes, so a value can occasionally be off by several times what they show, above all where many bands cross near an edge, as in a supercell."}, "notes": ["Each mass is that of one parabolic band with as many holes and the same conductivity or Seebeck coefficient.", "The values without an axis are for grains of all orientations side by side. In so low a symmetry the axes are the conductivity's principal ones, which are found anew at each doping and temperature.", "While one sign of carrier conducts, the coefficient depends on how the relaxation time changes with energy, and not on its length. The second set of values has scattering in proportion to the density of states, which in doped crystals missed measurements by more, nearly always falling short, and sometimes had the wrong sign.", "Doping only moves the Fermi level in the static crystal's bands, which is crude at 10²¹ per cm³. Phonon drag and polarons are left out, and whether the crystal can be so doped or so heated isn't calculated.", "The remaining notes are on the crystal's structure and ground state.", "The gap in r²SCAN is typically 20 to 30% too narrow, by our tests."], "caution": "Some of these results are doubtful; see the notes after them.", "values": {"net_doping_per_cm3": [1e+18, 1e+19, 1e+20, 1e+21], "seebeck_coefficient_microvolt_per_K": {"300 K": [748, 550, 352, 157], "600 K": [804, 605, 407, 208], "900 K": [832, 633, 435, 236]}, "seebeck_coefficient_with_scattering_by_density_of_states_microvolt_per_K": {"300 K": [720, 521, 324, 137], "600 K": [792, 594, 396, 200], "900 K": [829, 630, 432, 234]}, "seebeck_coefficient_by_axis_microvolt_per_K": {"best conducting": {"300 K": [740, 542, 344, 147], "600 K": [792, 593, 395, 196], "900 K": [816, 618, 419, 219]}, "second": {"300 K": [780, 582, 383, 185], "600 K": [818, 619, 420, 219], "900 K": [837, 638, 440, 239]}, "third": {"300 K": [732, 533, 336, 153], "600 K": [834, 635, 438, 247], "900 K": [886, 688, 490, 295]}}, "conductivity_over_relaxation_time_1e18_per_ohm_m_s": {"300 K": [0.0029, 0.029, 0.29, 2.5], "600 K": [0.0018, 0.018, 0.18, 1.7], "900 K": [0.0013, 0.013, 0.13, 1.2]}, "conductivity_over_relaxation_time_by_axis_1e18_per_ohm_m_s": {"best conducting": {"300 K": [0.0059, 0.058, 0.57, 4.8], "600 K": [0.0033, 0.033, 0.33, 3.0], "900 K": [0.0023, 0.023, 0.23, 2.1]}, "second": {"300 K": [0.002, 0.02, 0.2, 2.0], "600 K": [0.0015, 0.015, 0.15, 1.4], "900 K": [0.0012, 0.012, 0.12, 1.1]}, "third": {"300 K": [0.00093, 0.0093, 0.09, 0.71], "600 K": [0.0006, 0.006, 0.059, 0.55], "900 K": [0.00054, 0.0054, 0.054, 0.52]}}, "fermi_level_below_the_valence_band_top_eV": {"300 K": [-0.18, -0.12, -0.06, 0.01], "600 K": [-0.4, -0.28, -0.16, -0.04], "900 K": [-0.64, -0.46, -0.28, -0.1]}, "conductivity_mass_in_electron_masses": {"300 K": [9.6, 9.6, 9.7, 11], "600 K": [15, 15, 16, 17], "900 K": [21, 21, 21, 23]}, "seebeck_mass_in_electron_masses": {"300 K": [7.2, 7.2, 7.1, 6.5], "600 K": [5.5, 5.5, 5.5, 5.1], "900 K": [4.6, 4.6, 4.6, 4.3]}, "highest_power_factor_over_relaxation_time_1e10_W_per_m_K2_s": {"300 K": 6.4, "600 K": 7.2, "900 K": 6.9}, "doping_at_that_power_factor_per_cm3": {"300 K": 7e+20, "600 K": 1e+21, "900 K": 1e+21}, "seebeck_coefficient_at_that_power_factor_microvolt_per_K": {"300 K": 186, "600 K": 208, "900 K": 236}, "gap_of_these_bands_eV": 5.37}, "structure": {"cell": {"a": 5.005, "b": 7.343, "c": 8.483, "alpha": 76.49, "beta": 77.2, "gamma": 89.74}, "sites": [["Sr", "1a", 0, 0, 0], ["Sr", "2i", 0.0967, 0.593, 0.7575], ["Ge", "2i", 0.2991, 0.1856, 0.553], ["B", "2i", 0.2707, 0.7422, 0.3042], ["B", "2i", 0.46, 0.3117, 0.9606], ["B", "2i", 0.4611, 0.0903, 0.2409], ["O", "2i", 0.0293, 0.3074, 0.6406], ["O", "2i", 0.1869, 0.3216, 0.9883], ["O", "2i", 0.266, 0.1827, 0.3535], ["O", "2i", 0.2935, 0.9639, 0.6885], ["O", "2i", 0.3312, 0.9347, 0.2043], ["O", "2i", 0.3748, 0.6112, 0.1974], ["O", "2i", 0.3871, 0.704, 0.454], ["O", "2i", 0.409, 0.7719, 0.9147]], "relaxed_in": "r²SCAN", "starting_structure": "a measured one from the Crystallography Open Database"}, "ground_state": {"method": "r²SCAN", "program": "dft", "energy_above_hull_meV_per_atom": 0, "magnetic_order": "none"}, "notes_on_the_results": {"notes": ["The holes are so heavy that they may hop rather than move in bands, which the calculation assumes.", "The bands have a gap of 5.37 eV, against a gap of 5.37 eV without spin–orbit coupling.", "Within 0.3 eV of their top, the valence bands have maxima at the zone-boundary point k = (0.5, 0, 0) (one valley), at the zone-boundary point k = (0.5, −0.5, 0) (one valley, 0.09 eV lower) and at a point near k = (0.25, 0.02, 0.23) (2 valleys, 0.24 eV lower). Here k is in the reciprocal axes of the conventional cell. Valleys with a barrier of under 15 meV between them count as one. Where two bands cross, the interpolation can make the crossing look like a valley.", "The sums count the calculated bands' states within 1.2 eV of the band edges, with BoltzTraP2's limit on the Fermi function's argument (fd._FD_XMAX) set to 60. For the second set, our script finds the mean squared velocity at each energy in bins of 0.005 meV, on up to eight randomly shifted k-meshes.", "BoltzTraP2 interpolated the bands from 1,074 k-points that symmetry leaves distinct, and misses further points near the edges by about 1 meV. The crystal's lattice planes lie up to 8.0 Å apart, so each k-point near a band edge was put on a line of 16 across the zone, at right angles to those planes. As a check, the sums were repeated with lines of half as many, and with a Fourier series that is smoother from one line to the next, each time with other random shifts. That changes the given tables of Seebeck coefficients and conductivities by 1% or less, with a coefficient's size taken as at least 86 μV/K and at most 500.", "The highest power factor is sought among the dopings of 10¹⁷ to 10²¹ per cm³ that give the coefficient the carriers' own sign, and leave the Fermi level within 0.5 eV of the gap. At 600 and 900 K it is still rising at one of those limits."]}, "run_times": {"this_property": ["r²SCAN+SOC single point with band energies, 8 runs (27 atoms, 36 k-points): from 28 s (bands at 7 k-points) to 4.7 min (bands at 188 k-points) on 16 vCPUs, summing to 23 min.", "BoltzTraP2, band interpolation and Boltzmann transport, 3 runs (27 atoms, 14 bands): from 51 s (538 irreducible k-points) to 64 s (1,074 irreducible k-points) on 4 vCPUs (AMD EPYC), summing to 2.9 min.", "BoltzTraP2, band interpolation and search for valleys (27 atoms, 14 bands, 140 irreducible k-points): 5 s on 4 vCPUs (AMD EPYC).", "Together these used 6.3 vCPU-hours."]}}